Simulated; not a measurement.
{"formula": "Mn2Ni5As3", "space_group": "Cmc2_1", "property": "relaxed structure and formation energy", "method": {"name": "r²SCAN", "program": "dft", "known_error": "On magnetic metals in our tests, it missed measured formation enthalpies by 0.08 eV per atom and volumes by 2% on average. Its competing phases and elements may have used any of our builds. Put on one zero, their energies agreed within 0.13 meV per atom in nine of ten, but about one magnetic run in fifty ended in another state."}, "notes": ["A learned potential took the relaxation's first steps, and DFT finished it. No distortion of lower symmetry was looked for, except any that an order of spins or orbitals brings, so the crystal may be unstable against one.", "The hull is built from a list of measured and predicted phases of these elements, in the same method. Most of those were relaxed by a learned potential and then loosely by DFT, which in a few left the potential's cell as it was.", "In our tests the cohesive energies of 22 transition metals missed by 0.4 eV per atom on average, and a compound carries its elements' errors in proportion.", "The states at the Fermi level are averaged over about 0.1 eV.", "A label such as Mn1 counts that element's sites, in the structure's order.", "Our list of phases has no other structure of this formula, so none was compared.", "r²SCAN can give a metal moments that are too large, or that the real one lacks, and can choose the wrong order."], "structure": {"cell": {"a": 3.799, "b": 21.946, "c": 6.214}, "sites": [["Mn", "4a", 0, 0.0187, 0], ["Mn", "4a", 0, 0.3169, 0.1285], ["Ni", "4a", 0, 0.1061, 0.3836], ["Ni", "4a", 0, 0.2022, -0.0315], ["Ni", "4a", 0, 0.2243, 0.391], ["Ni", "4a", 0, 0.3809, 0.5125], ["Ni", "4a", 0, 0.4446, 0.1617], ["As", "4a", 0, 0.1127, 0.7628], ["As", "4a", 0, 0.2876, 0.6935], ["As", "4a", 0, 0.4544, 0.7848]], "relaxed_in": "r²SCAN", "before_relaxation": {"source": "a calculated one from the Alexandria database", "space_group": "Cmc2_1", "cell": {"a": 3.799, "b": 22.032, "c": 6.178}, "sites": [["Mn", "4a", 0, 0.0196, 0], ["Mn", "4a", 0, 0.3156, 0.1647], ["Ni", "4a", 0, 0.1085, 0.3819], ["Ni", "4a", 0, 0.1986, 0.0111], ["Ni", "4a", 0, 0.2272, 0.4392], ["Ni", "4a", 0, 0.3833, 0.5298], ["Ni", "4a", 0, 0.442, 0.1638], ["As", "4a", 0, 0.114, 0.7739], ["As", "4a", 0, 0.2939, 0.7418], ["As", "4a", 0, 0.4582, 0.791]]}}, "values": {"formation_energy_eV_per_atom": -0.275, "energy_above_hull_meV_per_atom": 62, "cohesive_energy_eV_per_atom": 4.11, "band_gap_eV": 0.0, "states_at_fermi_level_per_eV_per_atom": 0.52, "unenhanced_sommerfeld_coefficient_mJ_per_K2_per_mol_of_atoms": 1.23, "density_g_per_cm3": 8.05, "volume_Å3_per_atom": 12.95, "magnetic_order": "ferromagnetic", "kind_of_order_is_decided_in_this_method": true, "net_moment_μB_per_formula_unit": 7.26, "dimensions_of_bonding": 3, "is_polar": true, "nearest_neighbours_Å": {"Ni–As": 2.28, "Mn–As": 2.54, "Mn–Ni": 2.57}, "neighbours": {"Mn1": "5 As (1 at 2.54, 2 at 2.66 and 2 at 2.72 Å), 8 Ni at 2.69 to 3.06 Å and 2 Mn at 3.21 Å [1 more As at 3.31 Å]", "Mn2": "10 Ni at 2.57 to 2.96 Å and 5 As (2 at 2.59, 1 at 2.78 and 2 at 3.01 Å) [1 more As at 3.57 Å]", "Ni1": "3 As (1 at 2.36 and 2 at 2.40 Å), 5 Ni (1 at 2.59, 2 at 2.80 and 2 at 3.00 Å) and 4 Mn (1 at 2.83, 2 at 2.96 and 1 at 3.06 Å) [2 more As at 3.23 Å]", "Ni2": "4 As (1 at 2.34, 2 at 2.37 and 1 at 2.54 Å), 5 Ni (2 at 2.54, 2 at 2.65 and 1 at 2.67 Å) and 3 Mn (1 at 2.71 and 2 at 2.87 Å) [NiAs₄ tetrahedron, angles 105 to 114°]", "Ni3": "3 As (2 at 2.28 and 1 at 2.34 Å), 4 Ni (2 at 2.54, 1 at 2.59 and 1 at 2.67 Å) and 3 Mn (2 at 2.57 and 1 at 2.61 Å)", "Ni4": "4 As (2 at 2.34 and 2 at 2.46 Å), 5 Ni (1 at 2.59, 2 at 2.65 and 2 at 3.00 Å) and 3 Mn (1 at 2.77 and 2 at 2.91 Å) [NiAs₄ tetrahedron, angles 101 to 115°]", "Ni5": "4 As (2 at 2.35 and 2 at 2.36 Å), 3 Ni (1 at 2.59 and 2 at 2.80 Å) and 5 Mn (2 at 2.69, 1 at 2.81 and 2 at 2.95 Å) [NiAs₄ tetrahedron, angles 104 to 115°]", "As1": "6 Ni (1 at 2.34, 3 at 2.36 and 2 at 2.46 Å) and 3 Mn (1 at 2.54 and 2 at 2.59 Å)", "As2": "7 Ni at 2.28 to 2.54 Å and 3 Mn (1 at 2.78 and 2 at 3.01 Å)", "As3": "5 Ni (1 at 2.34, 2 at 2.35 and 2 at 2.40 Å) and 4 Mn (2 at 2.66 and 2 at 2.72 Å)"}, "lowest_mixture_of_other_formulas": [{"formula": "MnNiAs", "space_group": "F-43m", "share_of_atoms": 0.456, "formation_energy_eV_per_atom": -0.415, "structure_is_by_analogy": true}, {"formula": "Ni11As8", "space_group": "P4_12_12", "share_of_atoms": 0.352, "formation_energy_eV_per_atom": -0.309, "structure_is_from": "the Materials Project"}, {"formula": "MnNi3", "space_group": "Pm-3m", "share_of_atoms": 0.193, "formation_energy_eV_per_atom": -0.203, "structure_is_from": "the Materials Project"}], "energy_above_that_mixture_meV_per_atom": 62}, "notes_on_the_results": {"notes": ["Through its 5 As, Mn1 shares edges with 4 Mn and 8 Ni, and corners with 6 Mn (Mn–As–Mn 132 to 135°) and 10 Ni. Through its 5 As, Mn2 shares a face with 1 Ni, edges with 2 Mn and 7 Ni, and corners with 6 Mn (Mn–As–Mn 108 to 132°) and 16 Ni. Through its 3 to 4 As, each Ni shares a face with 0 to 1 Mn, edges with 2 to 5 Mn and 2 to 5 Ni, and corners with 3 to 7 Mn and 9 to 14 Ni (Ni–As–Ni 79 to 176°).", "The formation energy is relative to antiferromagnetic δ-Mn (lower in r²SCAN than its usual form), ferromagnetic fcc Ni and black As (not its usual form).", "The relaxed crystal is itself among the listed phases, one from Alexandria."]}, "run_times": {"relaxation_and_ground_state": ["The learned potential PET-OMat, first guess at the structure, which DFT may not use (20 atoms): 15 s on 4 vCPUs (Intel Xeon).", "r²SCAN single point (20 atoms, 40 k-points, spin-polarised): 44 s on 4 vCPUs (AMD EPYC).", "r²SCAN single point, 23 runs (spin-polarised): from 16 s (20 atoms, 120 k-points, light settings) to 5.4 min (80 atoms, 72 k-points, light settings) on 16 vCPUs, summing to 27 min.", "r²SCAN relaxation, 3 runs (spin-polarised, 7 steps): from 65 s (20 atoms, 144 k-points) to 3.6 min (40 atoms, 80 k-points) on 16 vCPUs, summing to 8.2 min.", "r²SCAN single point with band energies (20 atoms, 400 k-points, bands at 186 k-points, spin-polarised): 1.9 min on 16 vCPUs (AMD EPYC).", "Together these used 9.9 vCPU-hours."]}}